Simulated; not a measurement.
{"title": "the first reaction of Cl• near the Si–Ge back bond of (*Ge)(*Si)SiCl₂, on Si(100)-(2×1), with one Cl on each dimer atom (after 1 Cl₂)", "sort": "an etchant's first reaction at a bond", "process": "chemical etching, by neutral molecules or atoms in a vacuum, with no ions, light or solvent", "equation": "the surface + Cl(g) → Cl (on the site's own Si49), with the surface's Ge48–Si49 (the named bond) parted", "notation": "A star marks an atom that is bound to the rest of the solid, a dot a dangling bond, and (g) one molecule or atom in the gas.", "surface": "Si(100)-(2×1), with one Cl on each dimer atom. Ge took the place of one of the Si atoms that bind the reacting atom to the solid. The surface had already been through (*Ge)(*Si)(*SiCl)SiCl + Cl₂(g) → (*Ge)(*Si)SiCl₂ + *SiCl₂. Each earlier step gave the lowest such product that a search found, whatever its barrier.", "molecules": ["Cl, chlorine atom"], "method": {"slab": "The slab was cut from the bulk crystal, with 7 atomic layers and an H-capped back. The lowest 2 layers and their H are held. For this record DFT relaxed all but the 32 held atoms of the slab's 82 (GeSi₅₅H₁₆Cl₁₀), in a periodic cell of 10.87 by 10.87 Å at 90° (1.18 nm²) that is 27.5 Å high.", "dft": "Plane-wave PAW DFT, with a cutoff of 510 eV (around which the plane waves fade out), a 2×2 mesh of k-points shifted from Γ by 0.5 and 0.5 of a step, Gaussian smearing of 0.01 eV and a dipole correction. Each gas is one molecule in a box, at the same cutoff. Structures were converged on r²SCAN+rVV10's own forces, to 0.03 eV/Å unless a doubt says otherwise, by our optimiser, in which a learned potential only chooses the next point. Each energy is then a single point with a search for lower electronic states, magnetic ones included. The values in HSE06-D3(BJ), rev-vdW-DF2 and RPBE are such single points on r²SCAN+rVV10's structures, and not those methods' own minima or saddles. RPBE has no dispersion term, so can put a state that dispersion binds, as it does a large adsorbed molecule, far too high.", "search": "Paths were searched with the potential PET-MAD (PET-MAD-S 1.6, learned from r²SCAN without spin), with D3(BJ) added. From 2 choices of reacting atoms it relaxed 80 poses with the bonds half made, tried to climb from 2 of them to saddles, and drove the bonds from 10 other starts, and found 5 paths, repeats included. The choices were of these sorts: at the reacting atom; at its neighbour. 3 of the lowest paths were then tried in DFT. The record gives one that runs downhill from the gas if there is one, and otherwise the lowest, preferring those without side reactions. Each saddle has a negative curvature in DFT, and was followed down on both sides. A lower path, or another reaction altogether, may exist. Any barrier between the gas and the path's start wasn't searched for in DFT. Beside those counts, a second search from 22 new starts, with another learned potential, offered DFT two further paths. Paths that begin after some other reaction were refused. That was so for 5 of the first search's tries, so another reaction may come first.", "clusters": "A value “on a cluster” is the slab's in HSE06-D3(BJ), plus the named method's less HSE06-D3(BJ)'s on H15Cl4GeSi8, which is cut from each structure around the reacting atoms, with H on its 15 cut bonds. A gas is its own cluster. Those runs are the DFT code's, all-electron and scalar-relativistic, with the functionals in x2c-TZVPPall with added diffuse functions, and with no counterpoise correction. Whatever the cluster leaves out, such as most of a molecule's binding by dispersion, stays the hybrid's. As a test of the cut, the change from r²SCAN+rVV10 to HSE06-D3(BJ) in the reaction energy differs by 0.02 eV between cluster and slab, or 1% of that value.", "zero_point_terms": "They are harmonic, from the vibrations of 8 atoms at and around the reacting bonds, with all the others held.", "warnings": "The optimiser's points go through the program's interface for dynamics, which can warn of a trajectory's energy whenever the search jumps to an unrelated structure. A real change of electronic state at a given structure shows against its single point, and is then listed as a doubt."}, "known_errors": ["For five abstractions of H from silanes and germane by H or Br atoms in the gas, whose measured activation energies are 0.03 to 0.22 eV, r²SCAN+rVV10 and HSE06-D3(BJ) gave no barrier, and CCSD(T) on r²SCAN+rVV10's paths was 67% too low, so all missed our mark. The highest step of one atom's removal didn't predict the measured activation energies of eight whole etches of Si and SiO₂, and missed our mark. Three of those, all by halogens or their atoms, had a stage for which no path to a stable product was found, and the other five were off by 0.8 eV on average (about 80%).", "In a random 44 steps with a whole barrier, a harder search from another seed moved that by a mean 0.04 eV (3%), and lowered no highest saddle by over 0.05 eV, but in two it found only a barrier 0.3 or 0.5 eV (5 or 48%) higher. Of eight with a partial or stray path, it lowered one by 1.05 eV (75% of those barriers' mean). Of 11 with no barrier, it gave a saddle in one. ", "Energies are electronic ones, extrapolated to no smearing, with no zero-point, thermal or entropy terms and no spin–orbit coupling. They hold for this slab and coverage, and the slab's size wasn't varied for this case.", "A surface that earlier steps prepared may not be in its lowest form. ", "Only this bond was searched, so the etchant may react more easily at another. "], "doubts": ["Semilocal DFT spreads an unpaired electron too widely, which usually lowers a radical's barriers, and can remove them.", "Spin–orbit coupling is left out. It lowers a free halogen atom more than a bound one, so energies from the gas are too low, slightly for Cl and most for I.", "Some of these results are doubtful; see the notes after them."], "reacting_bonds": {"mechanism_searched": "A search for the cleavage of just this bond found no path from the whole etchant and surface. So this one asked only for the radical's binding to either of its atoms, and the equation tells what followed. A further try then did find a path for that cleavage, which has a record of its own.", "how_the_search_began": "at the reacting atom", "bonds_to_form": ["Si49–Cl83"]}, "outcome": "One saddle was found on the path.", "values": [{"quantity": "barrier", "definition": "The energy of the saddle less that of the path's start.", "eV": {"r²SCAN+rVV10": 0.08, "HSE06-D3(BJ)": 0.13, "rev-vdW-DF2": 0.04, "RPBE": 0.31, "ωB97M-V on a cluster": 0.05}, "agreement": "The slab's 3 methods with dispersion span 0.09 eV.", "zero_point_term_to_add_eV": {"r²SCAN+rVV10": 0.0}}, {"quantity": "saddle's energy from the gas", "definition": "The energy of the saddle less that of the reactants apart. It's negative where the saddle lies below the gas's level.", "eV": {"r²SCAN+rVV10": -0.36, "HSE06-D3(BJ)": -0.2, "rev-vdW-DF2": -0.52, "RPBE": 0.08, "ωB97M-V on a cluster": -0.15}, "agreement": "The slab's 3 methods with dispersion agree on the sign, and span 0.32 eV, or 89% of r²SCAN+rVV10's value. RPBE, without dispersion, has the opposite sign to r²SCAN+rVV10.", "zero_point_term_to_add_eV": {"r²SCAN+rVV10": 0.01}}, {"quantity": "reverse barrier", "definition": "The energy of the saddle less that of the path's end.", "eV": {"r²SCAN+rVV10": 2.3, "HSE06-D3(BJ)": 2.38, "rev-vdW-DF2": 1.97, "RPBE": 1.95, "ωB97M-V on a cluster": 2.59}, "agreement": "The slab's 3 methods with dispersion span 0.41 eV, or 18% of r²SCAN+rVV10's value.", "zero_point_term_to_add_eV": {"r²SCAN+rVV10": -0.04}}, {"quantity": "adsorption energy", "definition": "The energy of the path's start less that of the reactants apart. It's negative where the gas binds, before it reacts. Only places near the reacting sites were searched.", "eV": {"r²SCAN+rVV10": -0.44, "HSE06-D3(BJ)": -0.33, "rev-vdW-DF2": -0.56, "RPBE": -0.23, "ωB97M-V on a cluster": -0.2}, "agreement": "The slab's 3 methods with dispersion agree on the sign, and span 0.23 eV, or 52% of r²SCAN+rVV10's value. RPBE, without dispersion, has the same sign as r²SCAN+rVV10.", "zero_point_term_to_add_eV": {"r²SCAN+rVV10": 0.01}}, {"quantity": "reaction energy", "definition": "The energy of the path's end less that of the reactants apart. It's negative where the step releases energy. The product is the minimum in which this path ends, and may not be the lowest.", "eV": {"r²SCAN+rVV10": -2.66, "HSE06-D3(BJ)": -2.58, "rev-vdW-DF2": -2.49, "RPBE": -1.88, "ωB97M-V on a cluster": -2.73}, "agreement": "The slab's 3 methods with dispersion agree on the sign, and span 0.17 eV, or 6% of r²SCAN+rVV10's value. RPBE, without dispersion, has the same sign as r²SCAN+rVV10.", "zero_point_term_to_add_eV": {"r²SCAN+rVV10": 0.05}}], "rate_constants": {"about": "log₁₀ of rates in s⁻¹ over one saddle at one site, by harmonic transition-state theory. Each takes its method's energies, and r²SCAN+rVV10's quantum vibrations of the atoms that the zero-point terms cover, with those under 50 cm⁻¹ raised to that. The spread is that of the methods with dispersion. It isn't the whole error, since tunnelling, other paths, anharmonic motion and the other atoms' entropy are left out. None is given where a barrier is too low for the theory, or from a molecule that the method binds by under 3kT. They haven't been checked against measurements, and aren't rates of growth or etching.", "tables": [{"of": "From the gas over the saddle. It's for a free site and an ideal gas at 1 Torr, and holds while adsorbed molecules mostly desorb again. None is given where they would mostly fill the site.", "rates": [{"celsius": 600, "log10_per_second": {"r²SCAN+rVV10": null, "HSE06-D3(BJ)": null, "rev-vdW-DF2": null, "RPBE": 3.4, "ωB97M-V on a cluster": 4.6}}]}, {"of": "From the path's start over the saddle. The molecule can desorb instead, so this doesn't rank gases by how readily they react.", "rates": [{"celsius": 25, "log10_per_second": {"r²SCAN+rVV10": 10.5, "HSE06-D3(BJ)": 9.7, "rev-vdW-DF2": 11.3, "RPBE": 6.7, "ωB97M-V on a cluster": 11.0}, "spread_in_decades": 1.6}, {"celsius": 250, "log10_per_second": {"r²SCAN+rVV10": 11.1, "HSE06-D3(BJ)": 10.6, "rev-vdW-DF2": 11.6, "RPBE": 8.9, "ωB97M-V on a cluster": 11.4}, "spread_in_decades": 1.0}, {"celsius": 600, "log10_per_second": {"r²SCAN+rVV10": 11.4, "HSE06-D3(BJ)": 11.1, "rev-vdW-DF2": 11.7, "RPBE": null, "ωB97M-V on a cluster": null}}]}, {"of": "Backwards from the path's end over the saddle.", "rates": [{"celsius": 25, "log10_per_second": {"r²SCAN+rVV10": -25.3, "HSE06-D3(BJ)": -26.6, "rev-vdW-DF2": -19.7, "RPBE": -19.5, "ωB97M-V on a cluster": -30.2}, "spread_in_decades": 10.5}, {"celsius": 250, "log10_per_second": {"r²SCAN+rVV10": -8.7, "HSE06-D3(BJ)": -9.5, "rev-vdW-DF2": -5.5, "RPBE": -5.4, "ωB97M-V on a cluster": -11.5}, "spread_in_decades": 6.0}, {"celsius": 600, "log10_per_second": {"r²SCAN+rVV10": 0.1, "HSE06-D3(BJ)": -0.3, "rev-vdW-DF2": 2.0, "RPBE": 2.1, "ωB97M-V on a cluster": -1.6}, "spread_in_decades": 3.6}]}]}, "notes": ["Where two minima follow each other on the path, the saddle between them wasn't located. They can differ in conformation or in bonding.", "In the potential, 5 of the 5 paths that were found reached the product with no saddle."], "states": {"about": "All of these are r²SCAN+rVV10's, unless a key names another method. An atom's number is its place in the cell, and a bonded neighbour is any atom within about 1.3 times the sum of the covalent radii, which at a saddle can be a mere contact. Energies count from the surface before the step, with any arriving gas far away. An imaginary wavenumber is from DFT's curvature along a direction that the optimiser's model gave, so its size is a lower limit. Bader's charges are left out where their basins were doubtful, and on a slab with covalent bonds between like atoms, where their signs can mislead. Löwdin's are on another scale, and are too positive by the electrons that their orbitals miss, as their mean shows. Atoms' moments are Hirshfeld's. A slab's gap and edges are those of the whole thin slab at its k-points, surface states and underside included, so they aren't the material's own. Those points omit Γ, so they can overstate even the slab's gap, and serve only to compare states. The dipole is the whole cell's, and is positive where its positive end is on top.", "in_order": [{"state": "the surface before the step", "is": "a minimum", "bonded_neighbours_Å": {"Si49": "Cl81 2.08, Cl73 2.13, Si41 2.39, Ge48 2.48"}, "loewdin_charges_e": {"Si49": 0.68, "mean of all atoms": 0.04}, "gap_eV": {"r²SCAN+rVV10": 1.48, "HSE06-D3(BJ)": 1.93}, "band_edges_from_the_vacuum_eV": {"r²SCAN+rVV10": {"highest_filled": -6.11, "lowest_empty": -4.63}, "HSE06-D3(BJ)": {"highest_filled": -6.44, "lowest_empty": -4.51}}, "dipole_e_Å": -0.62}, {"state": "the arriving gas", "is": "an atom of Cl", "bonded_neighbours_Å": {"Cl83": "none"}, "loewdin_charges_e": {"Cl83": 0.01, "mean of all atoms": 0.01}, "moments_muB": {"molecule": 1.0, "Cl83": 1.0}}, {"state": "the path's start", "is": "a minimum", "energy_eV": -0.44, "lengths_Å": {"Si49–Cl83": 3.82}, "bonded_neighbours_Å": {"Si49": "Cl73 2.11, Cl81 2.12, Cl82 2.66, Si41 2.39, Ge48 2.49", "Cl83": "none"}, "loewdin_charges_e": {"Si49": 0.67, "Cl83": -0.24, "mean of all atoms": 0.04}, "moments_muB": {"cell": 1.0, "Cl83": 0.7, "Cl81": 0.19}, "gap_eV": {"r²SCAN+rVV10": 0.53, "HSE06-D3(BJ)": 1.1}, "dipole_e_Å": -0.99}, {"state": "intermediate 1", "is": "a minimum", "energy_eV": -0.4, "lengths_Å": {"Si49–Cl83": 4.0}}, {"state": "the saddle", "is": "a saddle", "energy_eV": -0.36, "lengths_Å": {"Si49–Cl83": 3.39}, "imaginary_wavenumber_per_cm": 37, "bonded_neighbours_Å": {"Si49": "Cl81 2.08, Cl73 2.14, Cl82 2.64, Si41 2.41, Ge48 2.52", "Cl83": "none"}, "loewdin_charges_e": {"Si49": 0.69, "Cl83": -0.29, "mean of all atoms": 0.04}, "moments_muB": {"cell": 1.0, "Cl83": 0.59, "Cl74": 0.18}, "gap_eV": {"r²SCAN+rVV10": 0.19, "HSE06-D3(BJ)": 0.61}, "dipole_e_Å": -0.85}, {"state": "the path's end", "is": "a minimum", "energy_eV": -2.66, "lengths_Å": {"Si49–Cl83": 2.05}, "bonded_neighbours_Å": {"Si49": "Cl73 2.04, Cl81 2.05, Cl83 2.05, Si41 2.39", "Cl83": "Si49 2.05"}, "loewdin_charges_e": {"Si49": 0.87, "Cl83": -0.19, "mean of all atoms": 0.04}, "moments_muB": {"cell": 1.0, "Ge48": 0.47}, "gap_eV": {"r²SCAN+rVV10": 0.82, "HSE06-D3(BJ)": 1.17}, "dipole_e_Å": -0.61, "other_bonds_since_the_reactants": "Ge48–Si49 parted"}]}, "structures": {"about": "Positions in Å of the reacting groups and the atoms that hold them, with the vacuum along +z. The minima and saddles are r²SCAN+rVV10's. The slab is periodic in its plane, so two bonded atoms may be printed a cell apart.", "the path's start": "Si41 4.20 6.70 13.76; Ge48 1.35 4.14 13.87; Si49 2.65 5.71 15.29; Cl73 2.52 7.70 16.00; Cl81 1.77 4.96 17.07; Cl82 4.58 4.18 16.28; Cl83 3.40 5.88 19.03", "the saddle": "Si41 4.20 6.71 13.83; Ge48 1.38 4.19 13.89; Si49 2.63 5.77 15.40; Cl73 2.53 7.83 15.96; Cl81 1.72 5.18 17.17; Cl82 4.02 3.65 16.14; Cl83 4.94 6.08 17.87", "the path's end": "Si41 4.16 6.82 13.97; Ge48 1.37 4.03 13.61; Si49 3.18 6.50 16.12; Cl73 2.85 8.48 16.49; Cl81 1.34 5.63 16.36; Cl82 3.68 3.64 15.81; Cl83 4.34 5.95 17.71"}, "notes_on_the_results": {"doubts": ["The layer is crowded, with a Cl of the reacting atom 3.02 Å from another atom's, and the energies include that strain or its relief.", "By the path's end, Ge48–Si49 parted too. The search didn't ask for that, and the energies include it.", "A lower electronic state turned up at the path's end, and was relaxed there. The path itself was followed in a higher one.", "At the saddle none of the step's own bonds is clearly forming or breaking: each is either well beyond a bond's length or little changed by the unstable mode, in which Cl83 moves most. So it's either a very loose saddle or that of another motion on the way, such as a group's turning. Values that rest on it are this path's, and a better path may lie lower."]}, "run_times": ["r²SCAN+rVV10 relaxation, with the learned potential PET-MAD choosing the steps, 17 runs (80 to 83 atoms): 36 to 915 s each on 16 vCPUs (AMD EPYC, Intel Xeon).", "r²SCAN+rVV10 single point, with a search for lower electronic states, 24 runs (80 to 83 atoms): 65 to 337 s each on 16 vCPUs (AMD EPYC, Intel Xeon).", "search for the lowest product with the learned potential PET-MAD and D3(BJ), 2 runs (82 to 83 atoms): 159 to 434 s each on 16 vCPUs (AMD EPYC).", "r²SCAN+rVV10 relaxation of a molecule in the DFT code, with the learned potential PET-MAD choosing the steps, 2 runs (1 to 2 atoms): 10 to 75 s each on 8 vCPUs (AMD EPYC).", "r²SCAN+rVV10 single point of a molecule in the DFT code, with a search for lower electronic states, 2 runs (1 to 2 atoms): 13 to 127 s each on 8 vCPUs (AMD EPYC).", "relaxations with the learned potential PET-MAD and D3(BJ) (82 atoms): 174 s on 8 vCPUs (AMD EPYC).", "search for the step's paths with the learned potential PET-MAD and D3(BJ), 2 runs (83 atoms): 676 to 1,882 s each on 16 vCPUs (AMD EPYC).", "starts for a second search with the learned potential PET-MAD and D3(BJ), 2 runs (83 atoms): 121 to 233 s each on 8 vCPUs (AMD EPYC).", "searches for saddles and their ends with a learned potential, and not DFT, 2 runs (83 atoms): 85 to 126 s each on one shared H100.", "r²SCAN+rVV10 search for saddles and their ends in the DFT code, with the learned potential PET-MAD choosing the steps, 2 runs (83 atoms): 1,958 to 2,583 s each on 16 vCPUs (AMD EPYC).", "rev-vdW-DF2 single point of a molecule in the DFT code, with a search for lower electronic states (1 atoms): 102 s on 8 vCPUs (AMD EPYC).", "RPBE single point of a molecule in the DFT code, with a search for lower electronic states (1 atoms): 35 s on 8 vCPUs (AMD EPYC).", "HSE06-D3(BJ) single point of a molecule in the DFT code, with a search for lower electronic states (1 atoms): 33 s on 8 vCPUs (AMD EPYC).", "rev-vdW-DF2 single point, with a search for lower electronic states, 4 runs (82 to 83 atoms): 40 to 169 s each on 16 vCPUs (AMD EPYC, Intel Xeon).", "RPBE single point, with a search for lower electronic states, 4 runs (82 to 83 atoms): 44 to 60 s each on 16 vCPUs (AMD EPYC, Intel Xeon).", "HSE06-D3(BJ) single point, with a search for lower electronic states, 4 runs (82 to 83 atoms): 13 to 15 s each on one H200.", "r²SCAN+rVV10 force constants by finite differences in the DFT code, 11 runs (82 to 83 atoms): 374 to 2,735 s each on 16 vCPUs (AMD EPYC, AMD EPYC 9755, Intel Xeon 6975P-C, Intel Xeon Platinum 8375C).", "r²SCAN+rVV10 force constants by finite differences in the DFT code (1 atoms): 80 s on 8 vCPUs (AMD EPYC).", "single points on a second search's paths with the learned potential PET-MAD and D3(BJ) (83 atoms): 31 s on 4 vCPUs (AMD EPYC).", "rev-vdW-DF2 single points on 3 structures in the DFT code, with a search for lower electronic states, 2 runs (83 atoms): 296 to 299 s each on 16 vCPUs (Intel Xeon).", "RPBE single points on 3 structures in the DFT code, with a search for lower electronic states, 2 runs (83 atoms): 254 to 471 s each on 16 vCPUs (AMD EPYC, Intel Xeon).", "HSE06-D3(BJ) single points on 3 structures in the DFT code, with a search for lower electronic states (83 atoms): 43 s on one H200.", "single points of a molecule or a capped cluster in HSE06-D3(BJ), ωB97M-V, r²SCAN+rVV10, in a triple-zeta basis, in the DFT code, 8 runs (1 to 28 atoms): 4 to 531 s each on 8 vCPUs (AMD EPYC, Intel Xeon).", "search for open lines to the bond with the learned potential PET-MAD and D3(BJ) (83 atoms): 821 s on 16 vCPUs (AMD EPYC).", "r²SCAN+rVV10 search for a direct attack in the DFT code, with the learned potential PET-MAD choosing the steps, 6 runs (83 atoms): 649 to 3,629 s each on 16 vCPUs (AMD EPYC, Intel Xeon).", "first guesses at the step's saddles with the learned potential PET-MAD and D3(BJ) (83 atoms): 151 s on 16 vCPUs (AMD EPYC).", "relaxations with a learned potential, and not DFT (83 atoms): 24 s on one shared H100.", "checks of the proposed structures with the learned potential PET-MAD and D3(BJ) (83 atoms): 28 s on 8 vCPUs (AMD EPYC).", "search for an intact product with the learned potential PET-MAD and D3(BJ) (83 atoms): 279 s on 16 vCPUs (AMD EPYC).", "HSE06-D3(BJ) single points on 3 structures in the DFT code, with a search for lower electronic states (83 atoms): 1,306 s on 16 vCPUs (Intel Xeon)."]}